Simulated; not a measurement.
{"formula": "CuSO4·5H2O", "space_group": "P-1", "property": "the band gap in LAK, TASK, mTASK or HLE17, semilocal stand-ins for a hybrid", "method": {"name": "a meta-GGA made for gaps, starting from the crystal as relaxed in r²SCAN+rVV10", "program": "VASP 6.6.1", "settings": {"functional": "TASK"}, "run_in": "TASK", "in_general": "Each meta-GGA is self-consistent on the ground state's structure and magnetic order, without spin–orbit coupling. Against measured gaps, our mean signed errors for s–p semiconductors and for insulators over 4.5 eV were: TASK +0.1 and −0.5 eV, mTASK +0.4 and +0.5, LAK −0.2 and −2.4, HLE17 −0.3 and −1.7, and r²SCAN −0.6 and −2.5. All were low for oxides with empty d shells, and TASK averaged −0.7 in oxides and fluorides. VASP gives the levels, and our own scripts find the band edges. Any check in GPAW calls Libxc through a wrapper of our own for LAK and HLE17, and makes some of its PAW files afresh."}, "values": {"band_gap_in_TASK_in_eV": 1.57, "excess_of_the_least_direct_gap_over_the_band_gap_in_TASK_in_eV": 0.02}, "structure": {"cell": {"a": 5.948, "b": 6.005, "c": 10.464, "alpha": 77.26, "beta": 82.44, "gamma": 72.66}, "sites": [["Cu", "1a", 0, 0, 0], ["Cu", "1g", 0, 0.5, 0.5], ["H", "2i", 0.0792, 0.1904, 0.7054], ["H", "2i", 0.1222, 0.3093, 0.0946], ["H", "2i", 0.16, 0.6358, 0.8835], ["H", "2i", 0.2237, 0.788, 0.5136], ["H", "2i", 0.24, 0.6039, 0.6489], ["H", "2i", 0.2988, 0.9026, 0.3063], ["H", "2i", 0.3293, 0.1703, 0.6247], ["H", "2i", 0.333, 0.0974, 0.3737], ["H", "2i", 0.3391, 0.1824, 0.8735], ["H", "2i", 0.4267, 0.8942, 0.8896], ["S", "2i", 0.3813, 0.5109, 0.216], ["O", "2i", 0.0165, 0.7329, 0.9242], ["O", "2i", 0.1356, 0.6929, 0.5789], ["O", "2i", 0.1572, 0.2052, 0.6173], ["O", "2i", 0.2106, 0.7491, 0.1874], ["O", "2i", 0.2909, 0.0345, 0.8967], ["O", "2i", 0.3388, 0.3949, 0.3531], ["O", "2i", 0.3662, 0.3617, 0.1237], ["O", "2i", 0.3699, 0.9248, 0.3797], ["O", "2i", 0.3747, 0.4585, 0.8008]], "relaxed_in": "r²SCAN+rVV10", "starting_structure": "a calculated one from the Materials Project"}, "notes_on_the_results": {"notes": ["Band gap in TASK, by VASP, on the structure and in the magnetic order that r²SCAN+rVV10 gave: 1.57 eV, indirect, from the zone-boundary point k = (0, 0.5, 0.5) to the zone-boundary point k = (0.5, 0, 0). Both edges belong to the minority spin. The least direct gap within one spin is 1.59 eV, at the zone-boundary point k = (0, 0.5, 0.5). Here k is in the reciprocal axes of the conventional cell.", "Band gap in r²SCAN+rVV10 itself, by our DFT code in the ground state: 1.59 eV, indirect, from the zone-boundary point k = (0, 0.5, 0.5) to the zone-boundary point k = (0.5, 0, 0).", "Moments within atomic spheres in TASK: Cu 0.78 μB (r²SCAN+rVV10 has 0.76)."]}, "run_times": {"this_calculation": ["VASP, TASK ground state and band-edge search, including its r²SCAN start (42 atoms, 32 k-points, spin-polarised): 66 min on 16 vCPUs (AMD EPYC)."]}}